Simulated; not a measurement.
{"formula": "Y4Al2O9", "space_group": "P2_1/c", "property": "point defect", "of": {"defect": "N on O's site", "site": ["O", "4e", 0.4334, 0.2391, 0.6163]}, "method": {"name": "HSE06 supercell at one k-point, with the atoms held where r²SCAN left them after a search in PBEsol, and corrected for its size", "program": "VASP 6.6.1, with our DFT code for the band gap and the permittivities, and pydefect 0.10.1 for the correction", "known_error": "Only two deep acceptors' levels were checked, which were 0.06 and 0.13 eV deeper than measured."}, "notes": ["The remaining notes are on the crystal's structure and ground state.", "The gap in r²SCAN is typically 20 to 30% too narrow, by our tests."], "caution": "Some of these results are doubtful; see the notes after them.", "structure": {"cell": {"a": 7.373, "b": 10.47, "c": 11.136, "beta": 108.53}, "sites": [["Y", "4e", 0.0232, 0.0956, 0.3064], ["Y", "4e", 0.1624, 0.621, 0.5845], ["Y", "4e", 0.3394, 0.1272, 0.9382], ["Y", "4e", 0.476, 0.6098, 0.2146], ["Al", "4e", 0.217, 0.1798, 0.6277], ["Al", "4e", 0.3459, 0.6777, 0.886], ["O", "4e", 0.0738, 0.2349, 0.4807], ["O", "4e", 0.0777, 0.506, 0.3932], ["O", "4e", 0.2115, 0.0171, 0.653], ["O", "4e", 0.2107, 0.7366, 0.2526], ["O", "4e", 0.2309, 0.2387, 0.2687], ["O", "4e", 0.304, 0.5185, 0.8389], ["O", "4e", 0.3628, 0.731, 0.0378], ["O", "4e", 0.4334, 0.2391, 0.6163], ["O", "4e", 0.436, 0.5074, 0.608]], "relaxed_in": "r²SCAN", "starting_structure": "a measured one from the Crystallography Open Database"}, "values": {"host_band_gap_eV": 6.04, "stable_charges": null, "transition_levels": [{"charges": "+3/+2", "above_valence_band_eV": 1.22, "below_conduction_band_eV": 4.82}, {"charges": "+2/0", "above_valence_band_eV": null, "below_conduction_band_eV": null}, {"charges": "0/-1", "above_valence_band_eV": 2.32, "below_conduction_band_eV": 3.72}]}, "ground_state": {"method": "r²SCAN", "program": "our DFT code", "energy_above_hull_meV_per_atom": 20, "magnetic_order": "none"}, "notes_on_the_results": {"notes": ["Charges from +3 to −1 were calculated, in a supercell of 120 atoms whose images lie 11.2 Å apart. There, at one mean-value k-point, away from Γ, VASP relaxed 17 defect structures with PBEsol, and then, with r²SCAN, the best at each charge that the defect held. A relaxation stops, often at its first step in the second functional, once it is predicted to gain under 4 meV more in the first or 8 meV in the second, and that gain is counted. One that runs out of steps may have up to 50 meV left. The size correction (after Kumagai and Oba) uses a static permittivity of 11.9 to 15.7 by axis. Of three sites it is on the one that is lowest at a charge of −1, by 0.08 and 0.09 eV in PBEsol. Its other charges were started only there, and on another site its levels may differ. Of the nine sites that O has, only three were calculated.", "VASP then ran HSE06 on five of the defect's structures and on the perfect cell, with the atoms held. Those are the states that were stable in r²SCAN or might become so, and the hybrid hasn't tested any other charge. The valence-band top is the perfect cell's highest level, moved by r²SCAN's step from its k-point to the true top, and the gap of 6.0 eV is HSE06's by our DFT code.", "The study in r²SCAN has these doubts. The closed shell at a charge of +1 came out unstable beside a stable open one, from whose structure it wasn't started. So a lower form or spin of it may have been missed, and its energy and levels aren't settled. The hybrid ran only on its structures, so a level beside a charge of +1 isn't settled here either.", "As the Fermi level rises through the gap, the defect's charge seems to go from +3 to +2, then 0, then −1. (+3/+2) lies 1.22 eV above the valence-band top and 4.82 eV below the conduction-band bottom. (+2/0) isn't settled, and came out 1.74 eV above the valence-band top and 4.29 eV below the conduction-band bottom. It takes more than one electron at once, but there the charge +1 lies 0.03 eV higher, so near that a negative U isn't shown. (0/−1) lies 2.32 eV above the valence-band top and 3.72 eV below the conduction-band bottom.", "Counting from the valence-band top, the study from r²SCAN's energies, in the same gap, has (+3/+2) at 1.10 eV; (+2/0) at 1.65 eV; (0/−1) at 2.41 eV. Not all of that study's levels are settled.", "At a charge of −1, it has 2 Al at 1.77 Å and 2 Y at 2.23 to 2.27 Å, where O had 2 Al at 1.76 Å and 2 Y at 2.35 to 2.39 Å. At a charge of 0, with one unpaired electron and 66% of the atoms' spin on one N, it has 2 Al at 1.81 Å and 2 Y at 2.38 to 2.46 Å, where O had 2 Al at 1.76 Å and 2 Y at 2.35 to 2.39 Å. At a charge of +2, with one unpaired electron and 59% of the atoms' spin on one N, it has 1 O at 1.42 Å, 2 Al at 1.89 Å and 1 Y at 2.58 Å, where O had 2 Al at 1.76 Å and 2 Y at 2.35 to 2.39 Å (of which 1 Y is now 2.64 Å away), and lies 0.3 Å off the site, and one O atom has moved 1.1 Å towards the defect's site. At a charge of +3, it has 2 O at 1.41 to 1.58 Å, 1 Al at 1.95 Å and 1 Y at 2.34 Å, where O had 2 Al at 1.76 Å and 2 Y at 2.35 to 2.39 Å (of which 1 Y is now 3.05 Å away and 1 Al is now 2.11 Å away), and lies 0.8 Å off the site, and one O atom has moved 1.1 Å towards the defect's site.", "At a charge of +2, HSE06 leaves a force of 0.9 eV/Å, net of any in the perfect cell, on an atom, so that state might gain up to some tenths of an eV by relaxing.", "No charge more positive than +3 was calculated, though it may reach one, so a level may be missing. Only the nearest neighbours are listed, so longer bonds may be left out.", "In the study in r²SCAN, the last hole at a charge of +3 is bound hardly more deeply, if at all, than one that traps itself in the perfect crystal, which gains 0.98 eV with its self-interaction avoided. So it may belong or pass to the host, and that charge may not be stable. HSE06 often makes so wide a gap too narrow, by a few tenths of an eV or, in the widest, by over 2 eV, so levels may lie further from one edge or both than is given, and one just inside the true gap may be missed."]}, "run_times": {"this_property": ["Our DFT code, r²SCAN single point (60 atoms, 12 k-points): 19 s on 4 vCPUs (AMD EPYC 9R45).", "Our DFT code, HSE06 single point with band energies (60 atoms, 6 k-points, bands at 1 k-point): 3.1 min on 32 vCPUs (AMD EPYC).", "Our DFT code, r²SCAN single point with band energies (60 atoms, 24 k-points, bands at 4 k-points): 19 s on 16 vCPUs (AMD EPYC).", "Our DFT code, r²SCAN DFPT Γ-point phonons, permittivity and Born charges with their ground state (60 atoms, 12 k-points, further k-points of its own for the field's response): 4.7 min on 16 vCPUs (AMD EPYC).", "pydefect, finite-size charge corrections, 22 runs: 2 to 5 s each on 4 vCPUs, summing to 59 s.", "Its runs, timed or not, include those on the perfect crystal, and the semilocal search for the defect's structures."]}}